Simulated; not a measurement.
{"formula": "Y3Fe2Si3", "space_group": "Cmcm", "property": "relaxed structure and formation energy", "method": {"name": "r²SCAN", "program": "dft", "known_error": "On magnetic metals in our tests, it missed measured formation enthalpies by 0.08 eV per atom and volumes by 2% on average. Its competing phases and elements may have used any of our builds. Put on one zero, their energies agreed within 0.13 meV per atom in nine of ten, but about one magnetic run in fifty ended in another state."}, "notes": ["A learned potential took the relaxation's first steps, and DFT finished it. No distortion of lower symmetry was looked for, except any that an order of spins or orbitals brings, so the crystal may be unstable against one.", "The hull is built from a list of measured and predicted phases of these elements, in the same method. Most of those were relaxed by a learned potential and then loosely by DFT, which in a few left the potential's cell as it was.", "In our tests the cohesive energies of 22 transition metals missed by 0.4 eV per atom on average, and a compound carries its elements' errors in proportion.", "The states at the Fermi level are averaged over about 0.1 eV.", "A label such as Y1 counts that element's sites, in the structure's order.", "The formation energy is relative to hcp Y (ferromagnetic in r²SCAN, unlike the real metal; the moments lower that metal by about 40 meV per Y atom), ferromagnetic bcc Fe and diamond Si.", "Our list of phases has no other structure of this formula, so none was compared.", "The relaxed crystal is itself among the listed phases, one from the Materials Project.", "r²SCAN puts the magnetic metals Cr, Fe and Co too low in energy beside many of their compounds, so one that has been made can seem unstable, most of all where that element is among its competing phases. In our tests, the formation energies of CoSb, Co₂P, Zr₂Co, HfCo₂, FeGe, FeSi and Cr₃Si lay about 0.1 to 0.2 eV per atom above measured ones, but those of Pt's alloys with Cr or Fe (CrPt₃, FePt, FePt₃ and Fe₃Pt) lay about as far below.", "r²SCAN can give a metal moments that are too large, or that the real one lacks, and can choose the wrong order."], "values": {"formation_energy_eV_per_atom": -0.636, "energy_above_hull_meV_per_atom": 39, "cohesive_energy_eV_per_atom": 5.1, "band_gap_eV": 0.0, "states_at_fermi_level_per_eV_per_atom": 0.38, "unenhanced_sommerfeld_coefficient_mJ_per_K2_per_mol_of_atoms": 0.9, "density_g_per_cm3": 5.09, "volume_Å3_per_atom": 18.88, "magnetic_order": "antiferromagnetic", "kind_of_order_is_decided_in_this_method": true, "net_moment_μB_per_formula_unit": 0.0, "dimensions_of_bonding": 3, "is_polar": false, "nearest_neighbours_Å": {"Fe–Si": 2.38, "Y–Si": 2.91}, "neighbours": {"Y1": "5 Si (2 at 2.91, 2 at 2.93 and 1 at 3.23 Å), 4 Fe at 3.23 Å and 6 Y (2 at 3.55 and 4 at 3.60 Å)", "Y2": "7 Si at 2.96 to 3.34 Å, 4 Fe (2 at 3.02, 1 at 3.05 and 1 at 3.15 Å) and 4 Y (1 at 3.55, 1 at 3.58 and 2 at 3.60 Å)", "Fe": "4 Si (2 at 2.38, 1 at 2.42 and 1 at 2.62 Å), 6 Y at 3.02 to 3.23 Å and 2 Fe at 3.15 Å", "Si1": "2 Fe at 2.62 Å (126° apart) and 7 Y (2 at 2.91, 4 at 2.96 and 1 at 3.23 Å)", "Si2": "3 Fe (2 at 2.38 and 1 at 2.42 Å), 1 Si at 2.72 Å and 5 Y (1 at 2.93, 2 at 2.98 and 2 at 3.13 Å) [1 more Y at 3.34 Å]"}, "lowest_mixture_of_other_formulas": [{"formula": "YSi", "space_group": "Cmcm", "share_of_atoms": 0.75, "formation_energy_eV_per_atom": -0.9, "structure_is_from": "the Materials Project"}, {"formula": "Fe", "share_of_atoms": 0.25}], "energy_above_that_mixture_meV_per_atom": 39}, "structure": {"cell": {"a": 4.136, "b": 10.543, "c": 13.854}, "sites": [["Y", "4c", 0, 0.1342, 0.25], ["Y", "8f", 0, 0.4192, 0.1137], ["Fe", "8f", 0, 0.285, 0.5816], ["Si", "4c", 0, 0.8277, 0.25], ["Si", "8f", 0, 0.1184, 0.0386]], "relaxed_in": "r²SCAN", "before_relaxation": {"source": "a calculated one from the Materials Project", "space_group": "Cmcm", "cell": {"a": 4.081, "b": 10.61, "c": 13.655}, "sites": [["Y", "4c", 0, 0.1366, 0.25], ["Y", "8f", 0, 0.4211, 0.1123], ["Fe", "8f", 0, 0.2846, 0.5805], ["Si", "4c", 0, 0.8255, 0.25], ["Si", "8f", 0, 0.1275, 0.04]]}}, "run_times": {"relaxation_and_ground_state": ["The learned potential PET-OMat, first guess at the structure, which DFT may not use (16 atoms): 9 s on 4 vCPUs (AMD EPYC).", "r²SCAN single point, 3 runs (16 atoms): from 17 s (40 k-points, spin-polarised) to 98 s (288 k-points, spin-polarised) on 4 vCPUs, summing to 2.2 min.", "r²SCAN single point, 17 runs (spin-polarised): from 13 s (16 atoms, 160 k-points, light settings) to 74 s (32 atoms, 144 k-points) on 16 vCPUs (AMD EPYC), summing to 10 min.", "r²SCAN relaxation (16 atoms, 180 k-points, spin-polarised, 10 steps): 7 s on one H100 GPU.", "r²SCAN relaxation, 4 runs (spin-polarised): from 46 s (16 atoms, 180 k-points, 7 steps) to 2.2 min (32 atoms, 90 k-points, 7 steps) on 16 vCPUs (AMD EPYC), summing to 6.8 min.", "r²SCAN relaxation (16 atoms, 180 k-points, 9 steps): 46 s on 4 vCPUs (AMD EPYC 9R45).", "r²SCAN single point with band energies (16 atoms, 288 k-points, bands at 147 k-points, spin-polarised): 65 s on 16 vCPUs (AMD EPYC).", "Together these used 5.0 vCPU-hours and 7 s of an H100."]}}